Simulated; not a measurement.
{"material": "amorphous SiO₂/largely crystalline HfO₂ with an oxide layer of 75% La and 25% Hg", "family": "dipole layers between amorphous silica and largely crystalline hafnia", "design": {"dopant": "La", "codopant": "Hg", "share": 25}, "added_cations_1e14_per_cm2": {"Hg": 1.81, "La": 5.44}, "method": "Learned potentials made this structure. NEP89 quenched the two films, and PET-MAD relaxed them, and then, with every mass set to 25 u, melted the middle of the stack at 5000 K, held it at 3200 K for 4.5 ps, cooled it to 1400 K in 9 ps and then to 100 K, and relaxed it. r²SCAN at 500 eV (PAW, Γ point, dipole correction) then relaxed it for up to 12 steps, towards 0.12 eV/Å. Atoms tagged 0 stayed where the potentials put them, and those tagged 2 moved as one body. The undoped stacks' and crystalline oxides' values were calculated beforehand in the DFT code, with the same PAW files. A threshold shift is the vacuum step of a blank, which is the same stack with a layer of HfO₂, less this stack's.", "check_against_measurements": "This method missed its check: for six elements, differences between mean shifts were 0.32 V off, where 0.25 was allowed and predicting no change gives 0.44. That supports a large change's direction, and not its size. The other quantities are unchecked. No measured shift was compared for Hg.", "limits": "There is no silicon channel, gate metal or fixed charge, and the layer was put at the interface by hand. The potentials have no explicit long-range electrostatics. PET-MAD's energies favour large dipoles more than r²SCAN's do, so it probably exaggerates differences between layers. The slab's free faces can set its gap. The melt's height is fixed by an assumed volume for each oxide, which the added thickness mostly repeats.", "note": "This is one small glass. Its step scatters from glass to glass by 0.6 to 1.2 V, depending on the layer, so only the mean of many is a prediction. A state's shares are as the DFT code divides it among the atoms, and another division would give other shares.", "zero_of_the_shifts": "The blank only adds HfO₂ to HfO₂, which should shift nothing, yet its vacuum step lies 0.26 ± 0.05 V from that of the stack with no layer, for an unknown cause. So the zero of these shifts is unsure by about that much, and those from the blank were mostly more negative than the measured ones.", "threshold_shift_of_all_cells_V": {"mean": -0.756, "standard_error": 0.068, "cells": 102, "mean_from_the_stack_with_no_layer": -0.483}, "r2SCAN": {"vacuum_step_hafnia_less_silica_eV": -1.805, "slab_gap_eV": 3.727, "highest_filled_state_shares": {"Si": 0.01, "O": 0.9, "Hf": 0.01, "La": 0.08, "Hg": 0.0}, "lowest_empty_state_shares": {"Si": 0.05, "O": 0.48, "Hf": 0.0, "La": 0.03, "Hg": 0.43}, "threshold_shift_V": 0.2, "largest_force_left_eV_per_angstrom": 0.046, "dopants": {"Hg": {"effective_coordination_number": 1.98, "oxygen_bond_angstrom": 1.978, "share_of_its_oxygens_on_Si": 1.0, "share_of_its_oxygens_on_Hf": 0.0}, "La": {"effective_coordination_number": 5.5, "oxygen_bond_angstrom": 2.441, "share_of_its_oxygens_on_Si": 0.68, "share_of_its_oxygens_on_Hf": 0.4}}, "Si_O_Si_bridges": 39, "oxygens_on_one_Si": 18, "O_O_bonds": 0}, "structure_from_the_learned_potentials": {"cell_angstrom": [10.5, 10.5, 30.0], "elements": "Si Si O O Si O O Si O Si Si Si O O O O Si Si O O O O Si O O O O O Si O Si O O O O O Si O Si O Si O O O O O O O O O Si O Si Si Si Si O Si O O O O O Si Si O O O O O O Si O Hf O Hf O O O O O O O O O Hf O Hf Hf O O O O O O Hf Hf O Hf Hf O O O O O O Hf Hf O Hf Hf Hf O O Hf O Hf O O Hf O Hf O O Hf Hf O Hf O O O O O O Hf O O O O Hf O Hf O O La O O La O O Hg O La La O O O O Hg O La La O", "tags": "0110000100011010001011010101101001010110101110000001011100011110110101012221211111212112122112121111211222211121222122222222121122211122112211111111111111111111111", "positions_angstrom": [[4.136, 7.156, 6.625], [9.09, 8.712, 16.115], [7.781, 3.112, 11.546], [8.192, 3.64, 8.944], [0.783, 10.255, 6.277], [3.46, 0.611, 9.309], [5.888, 6.121, 8.844], [5.897, 7.533, 12.122], [10.328, 5.417, 8.222], [1.398, 2.364, 6.771], [1.23, 7.497, 6.196], [1.62, 9.354, 16.457], [5.224, 0.635, 11.364], [1.045, 3.868, 6.347], [2.953, 9.852, 11.753], [9.166, 0.664, 9.142], [3.33, 0.616, 7.702], [4.938, 7.411, 9.241], [4.833, 2.942, 15.892], [4.761, 0.127, 7.163], [9.034, 5.201, 10.826], [6.087, 9.072, 12.71], [5.347, 4.935, 7.822], [1.161, 2.047, 14.981], [4.253, 4.158, 8.731], [0.057, 9.451, 15.949], [7.31, 9.97, 7.378], [1.34, 6.528, 10.181], [8.819, 6.769, 11.055], [4.71, 5.647, 6.506], [8.787, 3.692, 10.424], [0.608, 2.029, 8.152], [0.932, 1.259, 5.642], [0.852, 0.54, 10.529], [3.703, 7.352, 8.184], [2.998, 1.942, 11.628], [5.804, 9.42, 7.447], [5.505, 6.688, 13.424], [1.258, 5.629, 15.213], [8.168, 1.87, 6.997], [0.005, 1.468, 9.576], [9.794, 10.191, 6.874], [1.842, 7.98, 17.269], [9.521, 2.354, 13.527], [7.427, 0.953, 12.869], [0.265, 6.257, 5.753], [1.03, 7.616, 7.826], [5.348, 8.243, 6.378], [2.071, 10.156, 7.296], [5.714, 8.797, 8.95], [7.937, 3.423, 7.37], [10.146, 2.806, 10.464], [8.584, 0.428, 7.621], [10.334, 2.961, 14.884], [3.65, 0.571, 10.939], [10.285, 7.774, 13.658], [6.418, 3.913, 7.193], [10.377, 4.962, 6.66], [2.784, 7.264, 5.768], [4.744, 7.418, 10.879], [9.695, 7.04, 12.364], [1.063, 6.958, 14.269], [5.268, 0.525, 14.176], [0.256, 6.779, 8.991], [7.917, 2.515, 13.042], [7.284, 7.168, 11.34], [2.973, 2.084, 7.072], [9.437, 7.468, 9.699], [0.846, 8.879, 5.426], [0.499, 5.821, 16.644], [8.918, 4.305, 6.415], [5.971, 0.217, 12.764], [3.469, 0.314, 24.51], [10.089, 7.312, 23.046], [5.955, 2.063, 22.746], [8.526, 5.444, 20.468], [5.953, 5.562, 22.753], [4.528, 7.282, 20.853], [4.576, 3.847, 20.876], [7.308, 3.728, 20.519], [5.7, 7.113, 16.787], [0.245, 9.225, 13.186], [0.704, 9.06, 22.754], [1.906, 2.289, 18.785], [0.701, 5.563, 22.76], [0.543, 7.09, 18.437], [9.186, 7.604, 17.334], [2.176, 2.063, 24.138], [5.842, 0.204, 19.141], [8.718, 3.811, 24.515], [8.678, 2.068, 22.551], [7.824, 9.689, 16.066], [9.842, 0.359, 20.918], [3.431, 2.07, 22.554], [6.997, 8.811, 19.199], [10.089, 3.812, 23.043], [3.28, 2.145, 20.422], [1.727, 5.425, 18.913], [0.64, 3.793, 19.353], [8.388, 2.0, 20.389], [5.954, 9.061, 22.751], [9.45, 7.267, 20.816], [9.839, 3.803, 20.94], [3.43, 9.06, 22.558], [3.467, 3.812, 24.513], [8.676, 5.561, 22.558], [2.175, 5.561, 24.143], [3.238, 9.003, 20.479], [9.85, 2.095, 18.966], [8.668, 9.142, 20.376], [2.175, 9.061, 24.141], [0.62, 0.51, 19.19], [8.718, 0.315, 24.505], [8.716, 7.312, 24.516], [7.424, 9.061, 24.139], [9.66, 5.27, 18.793], [10.092, 0.313, 23.038], [6.276, 3.811, 24.564], [3.426, 5.561, 22.556], [7.426, 2.063, 24.135], [3.466, 7.311, 24.511], [4.842, 0.313, 23.04], [6.279, 0.314, 24.564], [1.026, 3.811, 24.57], [3.178, 5.588, 20.379], [7.424, 5.561, 24.141], [2.783, 5.179, 15.294], [5.895, 3.838, 19.052], [1.029, 0.313, 24.564], [1.026, 7.314, 24.574], [6.276, 7.313, 24.567], [2.121, 0.271, 20.477], [4.623, 0.353, 20.844], [10.253, 9.155, 19.072], [4.838, 3.812, 23.039], [8.678, 9.058, 22.556], [7.064, 1.896, 18.713], [1.962, 7.522, 20.135], [0.704, 2.064, 22.751], [4.839, 7.31, 23.04], [4.565, 2.184, 18.875], [5.594, 7.294, 18.753], [6.97, 6.0, 19.423], [2.05, 3.816, 20.811], [8.662, 5.371, 16.49], [9.068, 7.683, 14.784], [1.684, 0.042, 17.576], [5.046, 5.081, 15.261], [0.222, 4.518, 14.524], [4.486, 5.46, 18.828], [3.615, 3.326, 10.328], [4.404, 9.042, 18.866], [5.31, 9.075, 15.482], [6.968, 1.89, 16.161], [6.755, 4.219, 17.25], [7.139, 3.343, 14.172], [9.295, 3.034, 16.116], [7.362, 0.285, 20.619], [2.054, 8.215, 10.962], [2.831, 9.758, 15.466], [3.207, 1.653, 16.528], [1.033, 0.735, 12.829], [5.4, 0.291, 17.099]]}, "structure_after_r2SCAN": {"cell_angstrom": [10.5, 10.5, 30.0], "elements": "Si Si O O Si O O Si O Si Si Si O O O O Si Si O O O O Si O O O O O Si O Si O O O O O Si O Si O Si O O O O O O O O O Si O Si Si Si Si O Si O O O O O Si Si O O O O O O Si O Hf O Hf O O O O O O O O O Hf O Hf Hf O O O O O O Hf Hf O Hf Hf O O O O O O Hf Hf O Hf Hf Hf O O Hf O Hf O O Hf O Hf O O Hf Hf O Hf O O O O O O Hf O O O O Hf O Hf O O La O O La O O Hg O La La O O O O Hg O La La O", "tags": "0110000100011010001011010101101001010110101110000001011100011110110101012221211111212112122112121111211222211121222122222222121122211122112211111111111111111111111", "positions_angstrom": [[4.136, 7.156, 6.625], [8.734, 8.764, 15.862], [7.697, 3.069, 11.436], [8.192, 3.64, 8.944], [0.783, 10.255, 6.277], [3.46, 0.611, 9.309], [5.888, 6.121, 8.844], [5.848, 7.51, 12.069], [10.328, 5.417, 8.222], [1.398, 2.364, 6.771], [1.23, 7.497, 6.196], [1.255, 9.404, 16.202], [5.258, 0.608, 11.235], [1.045, 3.868, 6.347], [2.985, 9.845, 11.761], [9.166, 0.664, 9.142], [3.33, 0.616, 7.702], [4.938, 7.411, 9.241], [4.569, 2.912, 15.632], [4.761, 0.127, 7.163], [9.025, 5.172, 10.837], [6.072, 9.05, 12.62], [5.347, 4.935, 7.822], [1.028, 2.189, 14.865], [4.253, 4.158, 8.731], [-0.333, 9.585, 15.791], [7.31, 9.97, 7.378], [1.304, 6.561, 10.201], [8.749, 6.743, 10.946], [4.71, 5.647, 6.506], [8.787, 3.669, 10.409], [0.608, 2.029, 8.152], [0.932, 1.259, 5.642], [0.901, 0.543, 10.498], [3.703, 7.352, 8.184], [3.056, 1.928, 11.647], [5.804, 9.42, 7.447], [5.388, 6.718, 13.383], [0.986, 5.697, 15.004], [8.168, 1.87, 6.997], [0.014, 1.458, 9.57], [9.794, 10.191, 6.874], [1.451, 7.978, 16.925], [9.432, 2.352, 13.386], [7.391, 0.925, 12.825], [0.265, 6.257, 5.753], [1.03, 7.616, 7.826], [5.348, 8.243, 6.378], [2.071, 10.156, 7.296], [5.714, 8.797, 8.95], [7.937, 3.423, 7.37], [10.144, 2.787, 10.468], [8.584, 0.428, 7.621], [10.179, 3.053, 14.706], [3.66, 0.561, 10.92], [10.108, 7.891, 13.492], [6.418, 3.913, 7.193], [10.377, 4.962, 6.66], [2.784, 7.264, 5.768], [4.686, 7.412, 10.859], [9.664, 7.126, 12.179], [0.866, 7.086, 14.15], [5.15, 0.529, 13.992], [0.256, 6.779, 8.991], [7.838, 2.499, 12.932], [7.208, 7.083, 11.287], [2.973, 2.084, 7.072], [9.362, 7.425, 9.587], [0.846, 8.879, 5.426], [0.143, 5.82, 16.39], [8.918, 4.305, 6.415], [5.956, 0.187, 12.646], [2.991, 0.321, 24.194], [9.611, 7.318, 22.731], [5.477, 2.069, 22.431], [8.097, 5.456, 20.154], [5.475, 5.568, 22.438], [4.063, 7.286, 20.544], [4.125, 3.866, 20.564], [6.882, 3.731, 20.225], [5.3, 7.132, 16.538], [0.067, 9.346, 13.061], [0.226, 9.067, 22.439], [1.474, 2.295, 18.485], [0.224, 5.569, 22.444], [0.144, 7.108, 18.122], [8.806, 7.615, 17.038], [1.698, 2.069, 23.823], [5.416, 0.196, 18.871], [8.24, 3.817, 24.2], [8.2, 2.074, 22.235], [7.445, 9.711, 15.81], [9.402, 0.368, 20.606], [2.953, 2.076, 22.239], [6.571, 8.802, 18.915], [9.611, 3.818, 22.728], [2.826, 2.155, 20.118], [1.301, 5.431, 18.622], [0.196, 3.803, 19.025], [7.961, 2.005, 20.076], [5.476, 9.068, 22.436], [9.01, 7.278, 20.52], [9.398, 3.811, 20.62], [2.952, 9.066, 22.242], [2.989, 3.818, 24.197], [8.198, 5.568, 22.243], [1.697, 5.567, 23.828], [2.778, 9.024, 20.166], [9.417, 2.088, 18.658], [8.243, 9.144, 20.061], [1.697, 9.067, 23.826], [0.197, 0.516, 18.888], [8.24, 0.321, 24.19], [8.238, 7.318, 24.201], [6.946, 9.067, 23.824], [9.23, 5.298, 18.483], [9.614, 0.319, 22.722], [5.798, 3.817, 24.249], [2.948, 5.568, 22.241], [6.948, 2.069, 23.82], [2.988, 7.318, 24.196], [4.364, 0.319, 22.725], [5.801, 0.32, 24.249], [0.548, 3.817, 24.255], [2.744, 5.58, 20.06], [6.946, 5.567, 23.826], [2.498, 5.226, 15.13], [5.488, 3.858, 18.763], [0.551, 0.319, 24.249], [0.548, 7.32, 24.259], [5.798, 7.319, 24.252], [1.664, 0.292, 20.209], [4.171, 0.357, 20.545], [9.832, 9.173, 18.767], [4.36, 3.818, 22.724], [8.2, 9.064, 22.241], [6.634, 1.909, 18.43], [1.516, 7.551, 19.81], [0.226, 2.07, 22.436], [4.361, 7.316, 22.725], [4.142, 2.186, 18.593], [5.155, 7.304, 18.498], [6.492, 6.004, 19.205], [1.595, 3.815, 20.499], [8.329, 5.359, 16.132], [8.81, 7.781, 14.511], [1.428, -0.014, 17.41], [4.737, 5.091, 15.137], [0.004, 4.595, 14.232], [4.049, 5.453, 18.502], [3.654, 3.31, 10.335], [3.978, 9.053, 18.579], [4.949, 9.05, 15.214], [6.66, 1.827, 15.909], [6.406, 4.283, 16.996], [7.041, 3.359, 14.026], [9.153, 3.12, 15.945], [6.932, 0.288, 20.317], [2.02, 8.263, 10.941], [2.389, 9.882, 15.143], [2.911, 1.676, 16.372], [1.052, 0.764, 12.821], [5.022, 0.266, 16.838]]}, "run_times": ["melt and quench of 2 cells with the learned potential PET-MAD, 64 runs (163 atoms): 2,840 to 6,545 s each on 4 vCPUs (AMD EPYC, Intel Xeon).", "r²SCAN relaxation, 112 runs (163 atoms): 130 to 1,193 s each on 16 vCPUs (AMD EPYC, Intel Xeon).", "HSE06 single point, 4 runs (163 atoms): 837 to 1,008 s each on 16 vCPUs (Intel Xeon)."]}